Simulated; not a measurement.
{"formula": "Y2Sc4Ga3N3", "space_group": "C2/c", "property": "Bader charges", "method": {"name": "r²SCAN, with Bader's analysis of the density", "program": "our DFT code", "known_error": "In our tests on over 100 crystals, our DFT code's and VASP's mean charges of an element differed by 0.01 e in the median, and by about 0.3 e at most, in perchlorates, where our DFT code's match a calculation with all the electrons."}, "notes": ["A Bader charge is not an oxidation state: in a salt it's usually smaller, and in an alloy it also counts how the atoms share the space.", "Our own script averages the atoms' charges, and gives any maximum of the density on a bond between two like atoms of a non-metal or metalloid to those atoms.", "Electrons between the atoms, as in an electride, count as an atom's unless the density has a maximum there."], "values": {"mean_charges_e": {"Y": 1.7, "Sc": 1.61, "Ga": -1.3, "N": -1.97}, "mean_basin_volumes_Å3": {"Y": 16.0, "Sc": 10.4, "Ga": 26.2, "N": 14.9}}, "structure": {"cell": {"a": 9.814, "b": 5.67, "c": 14.526, "beta": 103.28}, "sites": [["Y", "8f", 0.0441, 0.0827, 0.8875], ["Sc", "8f", 0.1103, 0.411, 0.0815], ["Sc", "8f", 0.2253, 0.4184, 0.4185], ["Ga", "4e", 0, 0.447, 0.25], ["Ga", "8f", 0.2341, 0.1495, 0.25], ["N", "4c", 0.25, 0.25, 0], ["N", "8f", 0.0843, 0.2528, 0.5]], "relaxed_in": "r²SCAN", "starting_structure": "a calculated one from the Open Quantum Materials Database"}, "ground_state": {"method": "r²SCAN", "program": "our DFT code", "energy_above_hull_meV_per_atom": 98, "magnetic_order": "none"}, "run_times": {"this_property": ["Our DFT code, r²SCAN single point with Bader charges (24 atoms, 243 k-points): 33 s on 16 vCPUs (Intel Xeon)."]}}